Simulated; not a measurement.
{"formula": "Ca3N", "space_group": "P6_3/mcm", "property": "Bader charges", "method": {"name": "r²SCAN+rVV10, with Bader's analysis of the density", "program": "our DFT code", "known_error": "In our tests on over 100 crystals, our DFT code's and VASP's mean charges of an element differed by 0.01 e in the median, and by about 0.3 e at most, in perchlorates, where our DFT code's match a calculation with all the electrons."}, "notes": ["A Bader charge is not an oxidation state: in a salt it's usually smaller, and in an alloy it also counts how the atoms share the space.", "Our own script averages the atoms' charges, and gives any maximum of the density on a bond between two like atoms of a non-metal or metalloid to those atoms.", "Electrons between the atoms, as in an electride, count as an atom's unless the density has a maximum there."], "caution": "Some of these results are doubtful; see the notes after them.", "structure": {"cell": {"a": 6.559, "c": 6.254}, "sites": [["Ca", "6g", 0.2772, 0, 0.25], ["N", "2b", 0, 0, 0]], "relaxed_in": "r²SCAN+rVV10", "starting_structure": "a calculated one, made by putting other elements into a structure from the Materials Project or the Crystallography Open Database and relaxing it with the learned potential PET-OMat"}, "values": {"mean_charges_e": {"Ca": null, "N": -2.14}, "mean_basin_volumes_Å3": {"Ca": 27.3, "N": 22.7}, "electrons_outside_the_atoms_per_formula_unit": null}, "ground_state": {"method": "r²SCAN+rVV10", "program": "our DFT code", "energy_above_hull_meV_per_atom": 28, "magnetic_order": "none"}, "notes_on_the_results": {"notes": ["The density has maxima away from the nuclei, whose 0.52 electrons per formula unit belong to no atom.", "Some are so faint that a small change of the density could remove them. Ca has +0.89 e with them and about +0.71 without, so its charge is not settled.", "The basins leave out 10% of the cell, where the density is under 0.001 electrons per bohr³ or belongs to no atom."]}, "run_times": {"this_property": ["Our DFT code, r²SCAN+rVV10 single point with Bader charges (8 atoms, 8×8×8 k-mesh): 25 s on 4 vCPUs (AMD EPYC)."]}}